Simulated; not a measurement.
{"material": "amorphous Ti₀.₇Zn₀.₃O₁.₂₄N₀.₃₁ on GaN", "family": "amorphous insulators on GaN and silicon carbide", "design": {"channel": "GaN", "host": "Ti", "guest": "Zn", "share": 0.3, "nitrogen": 0.2}, "what": "one periodic stack of amorphous Ti₀.₇Zn₀.₃O₁.₂₄N₀.₃₁ and GaN(0001), with two interfaces", "formula": "Ga120Ti33Zn14H18N136O65", "method": "Quenched from the melt with the learned potential PET-MAD, and partly relaxed in r²SCAN with the channel's inner planes held. The barriers use this stack's line-up, HSE06 edges for the channel, and dielectric-dependent PBE0 edges for the vibrating glass. The channel is two mirrored halves, whose backs are capped with hydrogen and face each other across a gap.", "check_against_measurements": {"summary": "Barriers for holes were compared with 18 photoemission values from three groups, mostly of simple oxides on GaN. A change of insulator within one group's values was 0.63 eV off, against 1.03 eV for predicting no change, but among the metal oxides alone it was hardly better than predicting no change. Barriers for electrons failed the same check (1.6 eV off, no better than no change), and oxynitrides, the interface's own dipole and the other properties are unchecked.", "properties": {"barrier for holes": {"bar": "missed, with an error in a change of 0.63 eV, where 0.5 was allowed and predicting no change gives 1.03", "least_change_taken_as_resolved": "0.65 eV"}}, "failed": {"barrier for electrons": "an error in a change of 1.63 eV, against a bar of 0.50 and 1.60 for predicting no change"}}, "known_limit": "Against 12 measured cases on GaN and SiC, ten of this method's conduction edges were within about 0.8 eV, as often high as low. MgO's was about 3 eV too low, and that of an oxide of Al and Ti 1.5 eV too high. So a change in the barrier for electrons between insulators was no better than predicting none.", "caveats": ["By our own rule, a cell is partly crystallised if its cations' strongest Bragg peak is over half a perfect crystal's. Glassy ones have 0.15 to 0.4 of it, and some lie between.", "The hybrid's gaps of these glasses can miss those of real films by about 2 eV either way. Silica's is 9.9 eV against a measured 8.9 (Afanas'ev and Stesmans, 2000), and MgO's barriers on GaN are 2.3 eV for holes and 0.1 for electrons, against a measured 1.2 and 2.8 (Supardan and colleagues, 2019)."], "against_photoemission": "This very pair wasn't compared. In the check's TiO₂ on GaN, the insulator's conduction edge over the channel's valence edge is 0.53 eV above one group's measured value, and the barrier for holes is 0.34 eV above one group's measured value. Nitrogen moves the valence edge, and this design may miss by another amount.", "quench_ps": 14.1, "partly_crystallised": false, "strongest_bragg_peak_of_the_cations": 0.28, "barriers_ev": {"electrons": 0.445, "holes": -0.015}, "r2scan_gap_at_one_k_point_ev": 1.9, "largest_force_left_ev_angstrom": 0.044, "structure_from_learned_potential": {"lattice_angstrom": [[9.567, 5.524, 0.0], [-9.567, 5.524, 0.0], [0.0, 0.0, 45.789]], "sites_fractional": [["Ga", 0.0074, 0.5003, 0.6135], ["Ga", 0.1732, 0.8358, 0.6124], ["Ga", 0.0093, 0.0027, 0.6126], ["Ga", 0.1752, 0.3352, 0.6124], ["Ga", 0.3368, 0.668, 0.6132], ["Ga", 0.3402, 0.1701, 0.6117], ["Ga", 0.5064, 0.5008, 0.6128], ["Ga", 0.6706, 0.8348, 0.6109], ["Ga", 0.5058, 0.002, 0.6112], ["Ga", 0.6717, 0.3337, 0.6116], ["Ga", 0.8378, 0.6649, 0.6118], ["Ga", 0.8386, 0.1683, 0.6129], ["N", 0.1707, 0.6678, 0.599], ["N", 0.3384, 0.0024, 0.5985], ["N", 0.1734, 0.169, 0.5981], ["N", 0.3406, 0.504, 0.5988], ["N", 0.5015, 0.833, 0.5982], ["N", 0.5059, 0.3351, 0.598], ["N", 0.6722, 0.6682, 0.5986], ["N", 0.8406, 0.0018, 0.5992], ["N", 0.6729, 0.1679, 0.5982], ["N", 0.8404, 0.4985, 0.5985], ["N", 0.0045, 0.8338, 0.5992], ["N", 0.0059, 0.3337, 0.5991], ["Ga", 0.1671, 0.6666, 0.5562], ["Ga", 0.3338, 0.0004, 0.5558], ["Ga", 0.1675, 0.1672, 0.5558], ["Ga", 0.3344, 0.5008, 0.5562], ["Ga", 0.4994, 0.8327, 0.5557], ["Ga", 0.5006, 0.3336, 0.5557], ["Ga", 0.6671, 0.6664, 0.5559], ["Ga", 0.8347, 0.0007, 0.5562], ["Ga", 0.6677, 0.167, 0.5557], ["Ga", 0.8345, 0.4995, 0.556], ["Ga", 0.0006, 0.8335, 0.5562], ["Ga", 0.0007, 0.3336, 0.5563], ["N", 0.0, 0.5, 0.5421], ["N", 0.1667, 0.8333, 0.5421], ["N", 0.0, 0.0, 0.5421], ["N", 0.1667, 0.3333, 0.5421], ["N", 0.3333, 0.6667, 0.5421], ["N", 0.3333, 0.1667, 0.5421], ["N", 0.5, 0.5, 0.5421], ["N", 0.6667, 0.8333, 0.5421], ["N", 0.5, 0.0, 0.5421], ["N", 0.6667, 0.3333, 0.5421], ["N", 0.8333, 0.6667, 0.5421], ["N", 0.8333, 0.1667, 0.5421], ["Ga", 0.0, 0.5, 0.4993], ["Ga", 0.1667, 0.8333, 0.4993], ["Ga", 0.0, 0.0, 0.4993], ["Ga", 0.1667, 0.3333, 0.4993], ["Ga", 0.3333, 0.6667, 0.4993], ["Ga", 0.3333, 0.1667, 0.4993], ["Ga", 0.5, 0.5, 0.4993], ["Ga", 0.6667, 0.8333, 0.4993], ["Ga", 0.5, 0.0, 0.4993], ["Ga", 0.6667, 0.3333, 0.4993], ["Ga", 0.8333, 0.6667, 0.4993], ["Ga", 0.8333, 0.1667, 0.4993], ["N", 0.1667, 0.6667, 0.4853], ["N", 0.3333, 1.0, 0.4853], ["N", 0.1667, 0.1667, 0.4853], ["N", 0.3333, 0.5, 0.4853], ["N", 0.5, 0.8333, 0.4853], ["N", 0.5, 0.3333, 0.4853], ["N", 0.6667, 0.6667, 0.4853], ["N", 0.8333, 1.0, 0.4853], ["N", 0.6667, 0.1667, 0.4853], ["N", 0.8333, 0.5, 0.4853], ["N", 0.0, 0.8333, 0.4853], ["N", 1.0, 0.3333, 0.4853], ["Ga", 0.1667, 0.6667, 0.4426], ["Ga", 0.3333, 1.0, 0.4426], ["Ga", 0.1667, 0.1667, 0.4426], ["Ga", 0.3333, 0.5, 0.4426], ["Ga", 0.5, 0.8333, 0.4426], ["Ga", 0.5, 0.3333, 0.4426], ["Ga", 0.6667, 0.6667, 0.4426], ["Ga", 0.8333, 1.0, 0.4426], ["Ga", 0.6667, 0.1667, 0.4426], ["Ga", 0.8333, 0.5, 0.4426], ["Ga", 0.0, 0.8333, 0.4426], ["Ga", 1.0, 0.3333, 0.4426], ["N", 0.0, 0.5, 0.4286], ["N", 0.1667, 0.8333, 0.4286], ["N", 0.0, 0.0, 0.4286], ["N", 0.1667, 0.3333, 0.4286], ["N", 0.3333, 0.6667, 0.4286], ["N", 0.3333, 0.1667, 0.4286], ["N", 0.5, 0.5, 0.4286], ["N", 0.6667, 0.8333, 0.4286], ["N", 0.5, 0.0, 0.4286], ["N", 0.6667, 0.3333, 0.4286], ["N", 0.8333, 0.6667, 0.4286], ["N", 0.8333, 0.1667, 0.4286], ["Ga", 0.0, 0.5, 0.3859], ["Ga", 0.1667, 0.8333, 0.3859], ["Ga", 0.0, 0.0, 0.3859], ["Ga", 0.1667, 0.3333, 0.3859], ["Ga", 0.3333, 0.6667, 0.3859], ["Ga", 0.3333, 0.1667, 0.3859], ["Ga", 0.5, 0.5, 0.3859], ["Ga", 0.6667, 0.8333, 0.3859], ["Ga", 0.5, 0.0, 0.3859], ["Ga", 0.6667, 0.3333, 0.3859], ["Ga", 0.8333, 0.6667, 0.3859], ["Ga", 0.8333, 0.1667, 0.3859], ["N", 0.1667, 0.6667, 0.3719], ["N", 0.3333, 1.0, 0.3719], ["N", 0.1667, 0.1667, 0.3719], ["N", 0.3333, 0.5, 0.3719], ["N", 0.5, 0.8333, 0.3719], ["N", 0.5, 0.3333, 0.3719], ["N", 0.6667, 0.6667, 0.3719], ["N", 0.8333, 1.0, 0.3719], ["N", 0.6667, 0.1667, 0.3719], ["N", 0.8333, 0.5, 0.3719], ["N", 0.0, 0.8333, 0.3719], ["N", 1.0, 0.3333, 0.3719], ["H", 0.3333, 1.0, 0.3496], ["H", 0.1667, 0.1667, 0.3496], ["H", 0.3333, 0.5, 0.3496], ["H", 0.5, 0.8333, 0.3496], ["H", 0.6667, 0.6667, 0.3496], ["H", 0.6667, 0.1667, 0.3496], ["H", 0.8333, 0.5, 0.3496], ["H", 0.0, 0.8333, 0.3496], ["H", 1.0, 0.3333, 0.3496], ["Ga", 0.9958, 0.5002, 0.0003], ["Ga", 0.1637, 0.8333, 0.9996], ["Ga", 0.9989, 0.0027, 0.9995], ["Ga", 0.1666, 0.3354, 0.9995], ["Ga", 0.3327, 0.6676, 0.0002], ["Ga", 0.3288, 0.1631, 0.0004], ["Ga", 0.4949, 0.4984, 0.0007], ["Ga", 0.6631, 0.835, 0.0008], ["Ga", 0.4968, 0.9987, 0.0009], ["Ga", 0.6609, 0.335, 0.9976], ["Ga", 0.8294, 0.6695, 0.0017], ["Ga", 0.8338, 0.1677, 0.0006], ["N", 0.1641, 0.6664, 0.0132], ["N", 0.3293, 0.9965, 0.0146], ["N", 0.1654, 0.1682, 0.0141], ["N", 0.3303, 0.5009, 0.0147], ["N", 0.4969, 0.833, 0.0149], ["N", 0.4961, 0.3314, 0.0135], ["N", 0.6626, 0.6667, 0.0146], ["N", 0.8312, 0.0004, 0.0141], ["N", 0.6652, 0.1692, 0.0125], ["N", 0.8277, 0.4997, 0.0137], ["N", 0.9987, 0.8364, 0.0138], ["N", 0.9995, 0.3364, 0.0142], ["Ga", 0.1667, 0.6668, 0.0564], ["Ga", 0.3327, 0.9993, 0.0569], ["Ga", 0.1667, 0.1671, 0.0565], ["Ga", 0.3328, 0.5, 0.0569], ["Ga", 0.4995, 0.833, 0.0571], ["Ga", 0.4999, 0.333, 0.0564], ["Ga", 0.666, 0.6666, 0.057], ["Ga", 0.8334, 1.0, 0.0567], ["Ga", 0.6667, 0.1675, 0.0561], ["Ga", 0.8322, 0.4993, 0.0565], ["Ga", 0.0004, 0.8344, 0.0567], ["Ga", 0.0006, 0.3341, 0.0567], ["N", 0.0, 0.5, 0.0707], ["N", 0.1667, 0.8333, 0.0707], ["N", 0.0, 0.0, 0.0707], ["N", 0.1667, 0.3333, 0.0707], ["N", 0.3333, 0.6667, 0.0707], ["N", 0.3333, 0.1667, 0.0707], ["N", 0.5, 0.5, 0.0707], ["N", 0.6667, 0.8333, 0.0707], ["N", 0.5, 0.0, 0.0707], ["N", 0.6667, 0.3333, 0.0707], ["N", 0.8333, 0.6667, 0.0707], ["N", 0.8333, 0.1667, 0.0707], ["Ga", 0.0, 0.5, 0.1134], ["Ga", 0.1667, 0.8333, 0.1134], ["Ga", 0.0, 0.0, 0.1134], ["Ga", 0.1667, 0.3333, 0.1134], ["Ga", 0.3333, 0.6667, 0.1134], ["Ga", 0.3333, 0.1667, 0.1134], ["Ga", 0.5, 0.5, 0.1134], ["Ga", 0.6667, 0.8333, 0.1134], ["Ga", 0.5, 0.0, 0.1134], ["Ga", 0.6667, 0.3333, 0.1134], ["Ga", 0.8333, 0.6667, 0.1134], ["Ga", 0.8333, 0.1667, 0.1134], ["N", 0.1667, 0.6667, 0.1274], ["N", 0.3333, 1.0, 0.1274], ["N", 0.1667, 0.1667, 0.1274], ["N", 0.3333, 0.5, 0.1274], ["N", 0.5, 0.8333, 0.1274], ["N", 0.5, 0.3333, 0.1274], ["N", 0.6667, 0.6667, 0.1274], ["N", 0.8333, 1.0, 0.1274], ["N", 0.6667, 0.1667, 0.1274], ["N", 0.8333, 0.5, 0.1274], ["N", 0.0, 0.8333, 0.1274], ["N", 1.0, 0.3333, 0.1274], ["Ga", 0.1667, 0.6667, 0.1702], ["Ga", 0.3333, 1.0, 0.1702], ["Ga", 0.1667, 0.1667, 0.1702], ["Ga", 0.3333, 0.5, 0.1702], ["Ga", 0.5, 0.8333, 0.1702], ["Ga", 0.5, 0.3333, 0.1702], ["Ga", 0.6667, 0.6667, 0.1702], ["Ga", 0.8333, 1.0, 0.1702], ["Ga", 0.6667, 0.1667, 0.1702], ["Ga", 0.8333, 0.5, 0.1702], ["Ga", 0.0, 0.8333, 0.1702], ["Ga", 1.0, 0.3333, 0.1702], ["N", 0.0, 0.5, 0.1841], ["N", 0.1667, 0.8333, 0.1841], ["N", 0.0, 0.0, 0.1841], ["N", 0.1667, 0.3333, 0.1841], ["N", 0.3333, 0.6667, 0.1841], ["N", 0.3333, 0.1667, 0.1841], ["N", 0.5, 0.5, 0.1841], ["N", 0.6667, 0.8333, 0.1841], ["N", 0.5, 0.0, 0.1841], ["N", 0.6667, 0.3333, 0.1841], ["N", 0.8333, 0.6667, 0.1841], ["N", 0.8333, 0.1667, 0.1841], ["Ga", 0.0, 0.5, 0.2269], ["Ga", 0.1667, 0.8333, 0.2269], ["Ga", 0.0, 0.0, 0.2269], ["Ga", 0.1667, 0.3333, 0.2269], ["Ga", 0.3333, 0.6667, 0.2269], ["Ga", 0.3333, 0.1667, 0.2269], ["Ga", 0.5, 0.5, 0.2269], ["Ga", 0.6667, 0.8333, 0.2269], ["Ga", 0.5, 0.0, 0.2269], ["Ga", 0.6667, 0.3333, 0.2269], ["Ga", 0.8333, 0.6667, 0.2269], ["Ga", 0.8333, 0.1667, 0.2269], ["N", 0.1667, 0.6667, 0.2409], ["N", 0.3333, 1.0, 0.2409], ["N", 0.1667, 0.1667, 0.2409], ["N", 0.3333, 0.5, 0.2409], ["N", 0.5, 0.8333, 0.2409], ["N", 0.5, 0.3333, 0.2409], ["N", 0.6667, 0.6667, 0.2409], ["N", 0.8333, 1.0, 0.2409], ["N", 0.6667, 0.1667, 0.2409], ["N", 0.8333, 0.5, 0.2409], ["N", 0.0, 0.8333, 0.2409], ["N", 1.0, 0.3333, 0.2409], ["H", 0.3333, 1.0, 0.2631], ["H", 0.1667, 0.1667, 0.2631], ["H", 0.3333, 0.5, 0.2631], ["H", 0.5, 0.8333, 0.2631], ["H", 0.6667, 0.6667, 0.2631], ["H", 0.6667, 0.1667, 0.2631], ["H", 0.8333, 0.5, 0.2631], ["H", 0.0, 0.8333, 0.2631], ["H", 1.0, 0.3333, 0.2631], ["Ti", 0.6268, 0.1936, 0.7976], ["O", 0.0432, 0.1679, 0.7428], ["O", 0.8396, 0.4955, 0.6975], ["Ti", 0.7785, 0.5585, 0.882], ["O", 0.3494, 0.4955, 0.6981], ["O", 0.597, 0.9438, 0.752], ["N", 0.0246, 0.6352, 0.7638], ["O", 0.0339, 0.3403, 0.6992], ["O", 0.3091, 0.9593, 0.8133], ["Zn", 0.6851, 0.1328, 0.7389], ["O", 0.1397, 0.8159, 0.9584], ["O", 0.3607, 0.3257, 0.7506], ["Zn", 0.1464, 0.8998, 0.8332], ["Ti", 0.1847, 0.4781, 0.6749], ["Ti", 0.62, 0.1588, 0.8862], ["Ti", 0.6053, 0.8049, 0.8788], ["O", 0.0028, 0.0358, 0.9597], ["N", 0.518, 0.4927, 0.6542], ["O", 0.1931, 0.5042, 0.7452], ["Ti", 0.3268, 0.0047, 0.9355], ["Ti", 0.1791, 0.0157, 0.6788], ["Zn", 0.0124, 0.6647, 0.6748], ["Zn", 0.5368, 0.3356, 0.7415], ["N", 0.2657, 0.2996, 0.8463], ["O", 0.6081, 0.9461, 0.9035], ["O", 0.3356, 0.836, 0.9176], ["Zn", 0.5164, 0.6655, 0.6733], ["O", 0.7974, 0.3861, 0.8006], ["O", 0.185, 0.8424, 0.653], ["O", 0.8284, 0.6872, 0.9604], ["O", 0.6752, 0.549, 0.9169], ["O", 0.4976, 0.1416, 0.9178], ["N", 0.1937, 0.3451, 0.6538], ["Ti", 0.898, 0.5756, 0.8022], ["O", 0.8174, 0.7024, 0.8], ["O", 0.5179, 0.0102, 0.6517], ["N", 0.0514, 0.1793, 0.8985], ["Zn", 0.1676, 0.7976, 0.895], ["O", 0.733, 0.1447, 0.8545], ["Ti", 0.3706, 0.349, 0.6774], ["O", 0.5267, 0.6909, 0.9149], ["N", 0.1716, 0.3439, 0.9577], ["O", 0.3533, 0.0118, 0.6927], ["O", 0.4748, 0.9667, 0.9612], ["O", 0.0489, 0.0264, 0.6527], ["O", 0.535, 0.658, 0.7633], ["O", 0.7066, 0.8629, 0.802], ["Ti", 0.162, 0.5865, 0.7803], ["O", 0.2001, 0.9926, 0.7444], ["Zn", 0.8703, 0.4958, 0.7392], ["Ti", 0.6608, 0.9838, 0.6754], ["O", 0.6608, 0.1513, 0.6967], ["Ti", 0.0387, 0.5896, 0.8567], ["N", 0.5235, 0.3326, 0.698], ["Zn", 0.8213, 0.3256, 0.9424], ["N", 0.4908, 0.5067, 0.9593], ["O", 0.464, 0.0421, 0.8643], ["O", 0.3534, 0.1774, 0.653], ["Ti", 0.1326, 0.2417, 0.8151], ["O", 0.195, 0.9797, 0.9074], ["O", 0.7951, 0.1687, 0.7968], ["N", 0.0524, 0.5601, 0.8154], ["Zn", 0.0057, 0.1669, 0.6732], ["Ti", 0.5588, 0.3459, 0.9211], ["O", 0.5028, 0.8491, 0.6945], ["O", 0.3849, 0.3194, 0.9076], ["Ti", 0.8268, 0.7877, 0.8389], ["O", 0.324, 0.1227, 0.9614], ["O", 0.8217, 0.9884, 0.6957], ["Ti", 0.2462, 0.3231, 0.8871], ["Zn", 0.8536, 0.3349, 0.6779], ["Ti", 0.7137, 0.6797, 0.7663], ["Ti", 0.5207, 0.1786, 0.6781], ["N", 0.966, 0.6379, 0.9025], ["N", 0.002, 0.9112, 0.8499], ["O", 0.6456, 0.8227, 0.9608], ["O", 0.8126, 0.235, 0.9058], ["O", 0.3418, 0.6606, 0.959], ["N", 0.0962, 0.3709, 0.7927], ["Zn", 0.1219, 0.8009, 0.7397], ["Ti", 0.3334, 0.8359, 0.6799], ["O", 0.9566, 0.164, 0.8329], ["O", 0.3256, 0.6655, 0.655], ["O", 0.6624, 0.3413, 0.9565], ["O", 0.8658, 0.1907, 0.9605], ["O", 0.1686, 0.1359, 0.7915], ["Zn", 0.3993, 0.2593, 0.8354], ["Ti", 0.3256, 0.5023, 0.9405], ["O", 0.6513, 0.8428, 0.6508], ["O", 0.0295, 0.5, 0.6546], ["O", 0.8345, 0.1629, 0.6538], ["O", 0.5582, 0.9842, 0.8101], ["Ti", 0.9748, 0.6673, 0.943], ["N", 0.6597, 0.3527, 0.8865], ["Ti", 0.7432, 0.0219, 0.8239], ["O", 0.2623, 0.481, 0.9022], ["Ti", 0.9141, 0.2222, 0.8751], ["O", 0.5423, 0.2534, 0.8204], ["O", 0.5761, 0.2022, 0.761], ["O", 0.8382, 0.8226, 0.744], ["Ti", 0.6388, 0.6595, 0.9434], ["O", 0.7024, 0.6804, 0.8693], ["O", 0.703, 0.5197, 0.7538], ["Ti", 0.537, 0.8297, 0.7805], ["Ti", 0.1991, 0.1482, 0.7509], ["Zn", 0.3731, 0.5069, 0.7424], ["O", 0.8357, 0.6323, 0.6514], ["O", 0.2091, 0.1667, 0.699], ["Ti", 0.0153, 0.1828, 0.9417], ["O", 0.6937, 0.6697, 0.696], ["N", 0.8763, 0.6055, 0.8449], ["O", 0.6664, 0.3286, 0.6525], ["O", 0.1924, 0.7248, 0.7031], ["Ti", 0.0339, 0.3244, 0.7419], ["Ti", 0.6864, 0.5063, 0.676], ["Ti", 0.4861, 0.8433, 0.9346], ["O", 0.7695, 0.9238, 0.8569], ["Ti", 0.9444, 0.3432, 0.8168], ["O", 0.3402, 0.7274, 0.7868], ["Ti", 0.8459, 0.8396, 0.705], ["Ti", 0.3876, 0.8963, 0.8393], ["N", 0.204, 0.7635, 0.8559], ["Zn", 0.0641, 0.017, 0.8854], ["O", 0.0185, 0.8517, 0.6973], ["O", 0.9678, 0.5103, 0.9595], ["O", 0.4828, 0.786, 0.853], ["O", 0.8641, 0.3099, 0.7433], ["N", 0.0007, 0.3954, 0.8594]]}, "structure_after_r2scan": {"lattice_angstrom": [[9.567, 5.524, 0.0], [-9.567, 5.524, 0.0], [0.0, 0.0, 45.789]], "sites_fractional": [["Ga", 0.004, 0.5002, 0.6133], ["Ga", 0.1698, 0.8356, 0.6127], ["Ga", 0.0067, 0.0032, 0.6132], ["Ga", 0.1723, 0.3363, 0.6131], ["Ga", 0.335, 0.6682, 0.6124], ["Ga", 0.3371, 0.1701, 0.6124], ["Ga", 0.5033, 0.5008, 0.6128], ["Ga", 0.6685, 0.8359, 0.6113], ["Ga", 0.5031, 0.002, 0.6115], ["Ga", 0.6685, 0.3336, 0.6122], ["Ga", 0.835, 0.665, 0.6121], ["Ga", 0.836, 0.1687, 0.6135], ["N", 0.1682, 0.6682, 0.5988], ["N", 0.3358, 0.0027, 0.5987], ["N", 0.1713, 0.1698, 0.5985], ["N", 0.3378, 0.5034, 0.5985], ["N", 0.5002, 0.8342, 0.598], ["N", 0.5032, 0.3347, 0.5982], ["N", 0.6697, 0.6688, 0.5988], ["N", 0.8388, 0.0027, 0.5994], ["N", 0.6707, 0.1684, 0.5985], ["N", 0.837, 0.4984, 0.5986], ["N", 0.0017, 0.8341, 0.5993], ["N", 0.0034, 0.3337, 0.5992], ["Ga", 0.1667, 0.6667, 0.5562], ["Ga", 0.3336, 0.0005, 0.5561], ["Ga", 0.1674, 0.1674, 0.5561], ["Ga", 0.3339, 0.5004, 0.5562], ["Ga", 0.4995, 0.8332, 0.5557], ["Ga", 0.5003, 0.3335, 0.5559], ["Ga", 0.6669, 0.6667, 0.5561], ["Ga", 0.8346, 0.0009, 0.5564], ["Ga", 0.6676, 0.1672, 0.556], ["Ga", 0.834, 0.4995, 0.5561], ["Ga", 0.0002, 0.8336, 0.5564], ["Ga", 0.0005, 0.3334, 0.5565], ["N", 0.0, 0.5, 0.5421], ["N", 0.1667, 0.8333, 0.5421], ["N", 0.0, 0.0, 0.5421], ["N", 0.1667, 0.3333, 0.5421], ["N", 0.3333, 0.6667, 0.5421], ["N", 0.3333, 0.1667, 0.5421], ["N", 0.5, 0.5, 0.5421], ["N", 0.6667, 0.8333, 0.5421], ["N", 0.5, 0.0, 0.5421], ["N", 0.6667, 0.3333, 0.5421], ["N", 0.8333, 0.6667, 0.5421], ["N", 0.8333, 0.1667, 0.5421], ["Ga", 0.0, 0.5, 0.4993], ["Ga", 0.1667, 0.8333, 0.4993], ["Ga", 0.0, 0.0, 0.4993], ["Ga", 0.1667, 0.3333, 0.4993], ["Ga", 0.3333, 0.6667, 0.4993], ["Ga", 0.3333, 0.1667, 0.4993], ["Ga", 0.5, 0.5, 0.4993], ["Ga", 0.6667, 0.8333, 0.4993], ["Ga", 0.5, 0.0, 0.4993], ["Ga", 0.6667, 0.3333, 0.4993], ["Ga", 0.8333, 0.6667, 0.4993], ["Ga", 0.8333, 0.1667, 0.4993], ["N", 0.1667, 0.6667, 0.4853], ["N", 0.3333, 1.0, 0.4853], ["N", 0.1667, 0.1667, 0.4853], ["N", 0.3333, 0.5, 0.4853], ["N", 0.5, 0.8333, 0.4853], ["N", 0.5, 0.3333, 0.4853], ["N", 0.6667, 0.6667, 0.4853], ["N", 0.8333, 1.0, 0.4853], ["N", 0.6667, 0.1667, 0.4853], ["N", 0.8333, 0.5, 0.4853], ["N", 0.0, 0.8333, 0.4853], ["N", 1.0, 0.3333, 0.4853], ["Ga", 0.1667, 0.6667, 0.4426], ["Ga", 0.3333, 1.0, 0.4426], ["Ga", 0.1667, 0.1667, 0.4426], ["Ga", 0.3333, 0.5, 0.4426], ["Ga", 0.5, 0.8333, 0.4426], ["Ga", 0.5, 0.3333, 0.4426], ["Ga", 0.6667, 0.6667, 0.4426], ["Ga", 0.8333, 1.0, 0.4426], ["Ga", 0.6667, 0.1667, 0.4426], ["Ga", 0.8333, 0.5, 0.4426], ["Ga", 0.0, 0.8333, 0.4426], ["Ga", 1.0, 0.3333, 0.4426], ["N", 0.0, 0.5, 0.4286], ["N", 0.1667, 0.8333, 0.4286], ["N", 0.0, 0.0, 0.4286], ["N", 0.1667, 0.3333, 0.4286], ["N", 0.3333, 0.6667, 0.4286], ["N", 0.3333, 0.1667, 0.4286], ["N", 0.5, 0.5, 0.4286], ["N", 0.6667, 0.8333, 0.4286], ["N", 0.5, 0.0, 0.4286], ["N", 0.6667, 0.3333, 0.4286], ["N", 0.8333, 0.6667, 0.4286], ["N", 0.8333, 0.1667, 0.4286], ["Ga", 0.0, 0.5, 0.3859], ["Ga", 0.1667, 0.8333, 0.3859], ["Ga", 0.0, 0.0, 0.3859], ["Ga", 0.1667, 0.3333, 0.3859], ["Ga", 0.3333, 0.6667, 0.3859], ["Ga", 0.3333, 0.1667, 0.3859], ["Ga", 0.5, 0.5, 0.3859], ["Ga", 0.6667, 0.8333, 0.3859], ["Ga", 0.5, 0.0, 0.3859], ["Ga", 0.6667, 0.3333, 0.3859], ["Ga", 0.8333, 0.6667, 0.3859], ["Ga", 0.8333, 0.1667, 0.3859], ["N", 0.1667, 0.6667, 0.3719], ["N", 0.3333, 1.0, 0.3719], ["N", 0.1667, 0.1667, 0.3719], ["N", 0.3333, 0.5, 0.3719], ["N", 0.5, 0.8333, 0.3719], ["N", 0.5, 0.3333, 0.3719], ["N", 0.6667, 0.6667, 0.3719], ["N", 0.8333, 1.0, 0.3719], ["N", 0.6667, 0.1667, 0.3719], ["N", 0.8333, 0.5, 0.3719], ["N", 0.0, 0.8333, 0.3719], ["N", 1.0, 0.3333, 0.3719], ["H", 0.3333, 1.0, 0.3496], ["H", 0.1667, 0.1667, 0.3496], ["H", 0.3333, 0.5, 0.3496], ["H", 0.5, 0.8333, 0.3496], ["H", 0.6667, 0.6667, 0.3496], ["H", 0.6667, 0.1667, 0.3496], ["H", 0.8333, 0.5, 0.3496], ["H", 0.0, 0.8333, 0.3496], ["H", 1.0, 0.3333, 0.3496], ["Ga", 0.9947, 0.4976, 0.0003], ["Ga", 0.1625, 0.8304, 0.9995], ["Ga", 0.9992, 0.0014, 0.9995], ["Ga", 0.1668, 0.3339, 0.9995], ["Ga", 0.3318, 0.6643, 0.9999], ["Ga", 0.3292, 0.1611, 0.0001], ["Ga", 0.4938, 0.4955, 0.0009], ["Ga", 0.6626, 0.8328, 0.0009], ["Ga", 0.4965, 0.9963, 0.0007], ["Ga", 0.6605, 0.3331, 0.9982], ["Ga", 0.829, 0.6683, 0.0019], ["Ga", 0.8338, 0.1662, 0.0004], ["N", 0.1638, 0.6639, 0.0132], ["N", 0.3289, 0.9943, 0.0144], ["N", 0.1659, 0.1666, 0.0141], ["N", 0.3303, 0.4991, 0.0148], ["N", 0.496, 0.8305, 0.0148], ["N", 0.4956, 0.3292, 0.0139], ["N", 0.6618, 0.6649, 0.0147], ["N", 0.8311, 0.9988, 0.014], ["N", 0.665, 0.167, 0.0126], ["N", 0.8277, 0.4986, 0.014], ["N", 0.9987, 0.8351, 0.0139], ["N", 0.9993, 0.3345, 0.0142], ["Ga", 0.1666, 0.6665, 0.0562], ["Ga", 0.3326, 0.9991, 0.0567], ["Ga", 0.1668, 0.167, 0.0564], ["Ga", 0.3327, 0.4999, 0.0569], ["Ga", 0.4993, 0.8327, 0.0569], ["Ga", 0.4997, 0.3327, 0.0565], ["Ga", 0.6658, 0.6664, 0.057], ["Ga", 0.8333, 0.9999, 0.0566], ["Ga", 0.6666, 0.1671, 0.056], ["Ga", 0.8322, 0.4993, 0.0566], ["Ga", 0.0004, 0.8343, 0.0566], ["Ga", 0.0006, 0.3339, 0.0566], ["N", 0.0, 0.5, 0.0707], ["N", 0.1667, 0.8333, 0.0707], ["N", 0.0, 0.0, 0.0707], ["N", 0.1667, 0.3333, 0.0707], ["N", 0.3333, 0.6667, 0.0707], ["N", 0.3333, 0.1667, 0.0707], ["N", 0.5, 0.5, 0.0707], ["N", 0.6667, 0.8333, 0.0707], ["N", 0.5, 0.0, 0.0707], ["N", 0.6667, 0.3333, 0.0707], ["N", 0.8333, 0.6667, 0.0707], ["N", 0.8333, 0.1667, 0.0707], ["Ga", 0.0, 0.5, 0.1134], ["Ga", 0.1667, 0.8333, 0.1134], ["Ga", 0.0, 0.0, 0.1134], ["Ga", 0.1667, 0.3333, 0.1134], ["Ga", 0.3333, 0.6667, 0.1134], ["Ga", 0.3333, 0.1667, 0.1134], ["Ga", 0.5, 0.5, 0.1134], ["Ga", 0.6667, 0.8333, 0.1134], ["Ga", 0.5, 0.0, 0.1134], ["Ga", 0.6667, 0.3333, 0.1134], ["Ga", 0.8333, 0.6667, 0.1134], ["Ga", 0.8333, 0.1667, 0.1134], ["N", 0.1667, 0.6667, 0.1274], ["N", 0.3333, 1.0, 0.1274], ["N", 0.1667, 0.1667, 0.1274], ["N", 0.3333, 0.5, 0.1274], ["N", 0.5, 0.8333, 0.1274], ["N", 0.5, 0.3333, 0.1274], ["N", 0.6667, 0.6667, 0.1274], ["N", 0.8333, 1.0, 0.1274], ["N", 0.6667, 0.1667, 0.1274], ["N", 0.8333, 0.5, 0.1274], ["N", 0.0, 0.8333, 0.1274], ["N", 1.0, 0.3333, 0.1274], ["Ga", 0.1667, 0.6667, 0.1702], ["Ga", 0.3333, 1.0, 0.1702], ["Ga", 0.1667, 0.1667, 0.1702], ["Ga", 0.3333, 0.5, 0.1702], ["Ga", 0.5, 0.8333, 0.1702], ["Ga", 0.5, 0.3333, 0.1702], ["Ga", 0.6667, 0.6667, 0.1702], ["Ga", 0.8333, 1.0, 0.1702], ["Ga", 0.6667, 0.1667, 0.1702], ["Ga", 0.8333, 0.5, 0.1702], ["Ga", 0.0, 0.8333, 0.1702], ["Ga", 1.0, 0.3333, 0.1702], ["N", 0.0, 0.5, 0.1841], ["N", 0.1667, 0.8333, 0.1841], ["N", 0.0, 0.0, 0.1841], ["N", 0.1667, 0.3333, 0.1841], ["N", 0.3333, 0.6667, 0.1841], ["N", 0.3333, 0.1667, 0.1841], ["N", 0.5, 0.5, 0.1841], ["N", 0.6667, 0.8333, 0.1841], ["N", 0.5, 0.0, 0.1841], ["N", 0.6667, 0.3333, 0.1841], ["N", 0.8333, 0.6667, 0.1841], ["N", 0.8333, 0.1667, 0.1841], ["Ga", 0.0, 0.5, 0.2269], ["Ga", 0.1667, 0.8333, 0.2269], ["Ga", 0.0, 0.0, 0.2269], ["Ga", 0.1667, 0.3333, 0.2269], ["Ga", 0.3333, 0.6667, 0.2269], ["Ga", 0.3333, 0.1667, 0.2269], ["Ga", 0.5, 0.5, 0.2269], ["Ga", 0.6667, 0.8333, 0.2269], ["Ga", 0.5, 0.0, 0.2269], ["Ga", 0.6667, 0.3333, 0.2269], ["Ga", 0.8333, 0.6667, 0.2269], ["Ga", 0.8333, 0.1667, 0.2269], ["N", 0.1667, 0.6667, 0.2409], ["N", 0.3333, 1.0, 0.2409], ["N", 0.1667, 0.1667, 0.2409], ["N", 0.3333, 0.5, 0.2409], ["N", 0.5, 0.8333, 0.2409], ["N", 0.5, 0.3333, 0.2409], ["N", 0.6667, 0.6667, 0.2409], ["N", 0.8333, 1.0, 0.2409], ["N", 0.6667, 0.1667, 0.2409], ["N", 0.8333, 0.5, 0.2409], ["N", 0.0, 0.8333, 0.2409], ["N", 1.0, 0.3333, 0.2409], ["H", 0.3333, 1.0, 0.2631], ["H", 0.1667, 0.1667, 0.2631], ["H", 0.3333, 0.5, 0.2631], ["H", 0.5, 0.8333, 0.2631], ["H", 0.6667, 0.6667, 0.2631], ["H", 0.6667, 0.1667, 0.2631], ["H", 0.8333, 0.5, 0.2631], ["H", 0.0, 0.8333, 0.2631], ["H", 1.0, 0.3333, 0.2631], ["Ti", 0.6038, 0.1953, 0.7985], ["O", 0.0301, 0.173, 0.7437], ["O", 0.8289, 0.4975, 0.6982], ["Ti", 0.7641, 0.5504, 0.8837], ["O", 0.3381, 0.499, 0.6983], ["O", 0.5624, 0.9526, 0.7511], ["N", 0.0029, 0.6392, 0.7664], ["O", 0.0263, 0.3488, 0.7002], ["O", 0.2859, 0.9752, 0.8193], ["Zn", 0.6685, 0.145, 0.7395], ["O", 0.1349, 0.8084, 0.9588], ["O", 0.3483, 0.3361, 0.7497], ["Zn", 0.1192, 0.8658, 0.8399], ["Ti", 0.1756, 0.4859, 0.676], ["Ti", 0.6157, 0.1663, 0.8856], ["Ti", 0.5886, 0.7895, 0.8782], ["O", 0.0043, 0.0335, 0.9597], ["N", 0.5086, 0.4933, 0.6542], ["O", 0.1778, 0.5117, 0.7467], ["Ti", 0.3276, 0.9997, 0.9357], ["Ti", 0.1696, 0.0131, 0.68], ["Zn", 0.0047, 0.6646, 0.6754], ["Zn", 0.5291, 0.3524, 0.7423], ["N", 0.2461, 0.2809, 0.8457], ["O", 0.6048, 0.926, 0.9042], ["O", 0.3337, 0.8308, 0.9184], ["Zn", 0.5099, 0.6677, 0.673], ["O", 0.773, 0.3827, 0.8027], ["O", 0.177, 0.8432, 0.6532], ["O", 0.8249, 0.6832, 0.961], ["O", 0.6721, 0.5385, 0.9192], ["O", 0.4943, 0.1412, 0.9178], ["N", 0.1865, 0.3481, 0.6546], ["Ti", 0.8727, 0.572, 0.8042], ["O", 0.8052, 0.7122, 0.8025], ["O", 0.5113, 0.01, 0.6518], ["N", 0.0427, 0.1764, 0.899], ["Zn", 0.1632, 0.7832, 0.8974], ["O", 0.7209, 0.1398, 0.854], ["Ti", 0.3605, 0.3538, 0.6772], ["O", 0.513, 0.6724, 0.9157], ["N", 0.1717, 0.3412, 0.9579], ["O", 0.342, 0.0073, 0.6928], ["O", 0.4745, 0.9624, 0.9612], ["O", 0.0431, 0.0272, 0.6531], ["O", 0.5173, 0.6679, 0.7619], ["O", 0.6842, 0.8684, 0.7959], ["Ti", 0.1424, 0.5874, 0.7819], ["O", 0.19, 0.0019, 0.745], ["Zn", 0.8554, 0.5063, 0.7399], ["Ti", 0.6543, 0.9851, 0.6761], ["O", 0.652, 0.1528, 0.6968], ["Ti", 0.0225, 0.5805, 0.8579], ["N", 0.5144, 0.3346, 0.6984], ["Zn", 0.8126, 0.3171, 0.9422], ["N", 0.4879, 0.4959, 0.9595], ["O", 0.4537, 0.0252, 0.8664], ["O", 0.3463, 0.18, 0.6536], ["Ti", 0.1175, 0.2414, 0.8154], ["O", 0.1934, 0.9716, 0.9084], ["O", 0.7754, 0.1671, 0.7964], ["N", 0.0269, 0.552, 0.8164], ["Zn", 0.0045, 0.1727, 0.6738], ["Ti", 0.5429, 0.3387, 0.9237], ["O", 0.4962, 0.8477, 0.6943], ["O", 0.3729, 0.3217, 0.9097], ["Ti", 0.8204, 0.7816, 0.8426], ["O", 0.3288, 0.1242, 0.9611], ["O", 0.8125, 0.988, 0.6965], ["Ti", 0.2373, 0.3184, 0.8859], ["Zn", 0.8439, 0.3356, 0.6782], ["Ti", 0.6989, 0.6963, 0.7689], ["Ti", 0.5089, 0.1791, 0.6788], ["N", 0.9572, 0.6272, 0.9033], ["N", 0.9897, 0.9096, 0.8544], ["O", 0.6408, 0.8153, 0.961], ["O", 0.7959, 0.2233, 0.9053], ["O", 0.3406, 0.651, 0.959], ["N", 0.0754, 0.3694, 0.7929], ["Zn", 0.0866, 0.8199, 0.7526], ["Ti", 0.3255, 0.8299, 0.6792], ["O", 0.9378, 0.1544, 0.8324], ["O", 0.3259, 0.6664, 0.6535], ["O", 0.6551, 0.3336, 0.9573], ["O", 0.8653, 0.1888, 0.9603], ["O", 0.1682, 0.1455, 0.7913], ["Zn", 0.3176, 0.1665, 0.8256], ["Ti", 0.3225, 0.4935, 0.9387], ["O", 0.6482, 0.8459, 0.651], ["O", 0.0194, 0.4985, 0.6541], ["O", 0.8304, 0.1653, 0.6544], ["O", 0.5362, 0.9806, 0.8107], ["Ti", 0.9683, 0.6593, 0.9436], ["N", 0.6465, 0.3505, 0.8866], ["Ti", 0.7246, 0.0167, 0.8217], ["O", 0.2505, 0.4755, 0.9011], ["Ti", 0.9015, 0.2117, 0.8744], ["O", 0.5126, 0.244, 0.8212], ["O", 0.559, 0.2123, 0.7615], ["O", 0.8327, 0.825, 0.7451], ["Ti", 0.6313, 0.6514, 0.9435], ["O", 0.6903, 0.6745, 0.8726], ["O", 0.6893, 0.5335, 0.7572], ["Ti", 0.5116, 0.834, 0.7786], ["Ti", 0.1895, 0.1607, 0.7495], ["Zn", 0.3577, 0.5159, 0.742], ["O", 0.828, 0.632, 0.6516], ["O", 0.1969, 0.1667, 0.6999], ["Ti", 0.0148, 0.1805, 0.942], ["O", 0.6855, 0.6699, 0.6963], ["N", 0.8631, 0.6054, 0.8465], ["O", 0.6579, 0.3287, 0.653], ["O", 0.1859, 0.6904, 0.6973], ["Ti", 0.0196, 0.3305, 0.7432], ["Ti", 0.6778, 0.507, 0.6764], ["Ti", 0.4826, 0.8323, 0.9354], ["O", 0.7432, 0.9049, 0.8529], ["Ti", 0.9231, 0.3384, 0.8169], ["O", 0.3149, 0.7317, 0.7895], ["Ti", 0.8369, 0.8396, 0.7057], ["Ti", 0.3759, 0.8915, 0.8407], ["N", 0.1921, 0.7494, 0.8573], ["Zn", 0.0631, 0.0153, 0.8891], ["O", 0.0088, 0.8517, 0.6975], ["O", 0.9614, 0.5022, 0.9598], ["O", 0.4609, 0.774, 0.8537], ["O", 0.8516, 0.3193, 0.7443], ["N", 0.9837, 0.3857, 0.8594]]}, "definitions": "The barrier for holes is the channel's valence edge less the insulator's, and that for electrons is the insulator's conduction edge less the channel's. By our own rule, the glass's valence edge passes over one filled level for every 20 anions, which in oxides usually puts it 0.2 to 0.7 eV under the highest, and with nitrogen can put it further. Its conduction edge passes over up to as many empty levels that are spread over fewer than ten atoms.", "run_times": ["r²SCAN and HSE06 on the channel's crystal (4 atoms): 11 s on 16 vCPUs (Intel Xeon).", "melt, quench and vibrations of the glass with PET-MAD, 6 runs (112 atoms): 2,513 to 3,206 s each on 4 vCPUs (AMD EPYC).", "r²SCAN relaxation of the glass in the DFT code, 6 runs (112 atoms): 380 to 791 s each on 16 vCPUs (Intel Xeon).", "levels of the glass in the DFT code, once with HSE06 and twice with dielectric-dependent PBE0, 6 runs (112 atoms): 504 to 1,305 s each on 16 vCPUs (Intel Xeon).", "melt and quench of the insulator on the channel with PET-MAD, 10 runs (296 atoms): 675 to 3,005 s each on 16 vCPUs (AMD EPYC, Intel Xeon).", "r²SCAN relaxation of the stack in the DFT code, 10 runs (386 atoms): 637 to 1,239 s each on 16 vCPUs (Intel Xeon)."]}